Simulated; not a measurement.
{"formula": "LiMgAlF6", "space_group": "P321", "property": "dielectric response", "method": {"name": "r²SCAN perturbation theory, at 0 K", "program": "dft", "known_error": "In our tests against measurements, in r²SCAN, electronic permittivities of main-group and closed-shell compounds were typically 4% too high (65 crystals), and static ones under 20 were 4% off (85, mostly measured at room temperature)."}, "notes": ["The indices and the reflectance, at normal incidence, hold well below the gap and above the vibrations, and the polarisability is by Clausius and Mossotti's relation. A single permittivity is a mean over directions, and the single index and the reflectance follow from the mean electronic permittivity. The principal indices are listed lowest first, and the birefringence is their spread.", "Tensors have x along a and y in the plane of a and b, and a Born tensor is that of the atom at its site's listed position, with a row for each direction of the field. An element's sites are numbered in the structure's order.", "The listed frequencies are harmonic, at Γ and transverse, with each degenerate set given once. Stability away from Γ wasn't calculated.", "The static permittivity is for a cell that keeps its shape, so it leaves out any part from a piezoelectric strain.", "The remaining notes are on the crystal's structure and ground state.", "The gap of a halide in r²SCAN is typically 25 to 35% too narrow, by our tests."], "values": {"static_permittivity": 5.64, "electronic_permittivity": 1.97, "ionic_permittivity": 3.68, "refractive_index": 1.4, "principal_refractive_indices": [1.397, 1.404, 1.404], "birefringence": 0.007, "reflectance_below_the_gap": 0.028, "electronic_polarisability_Å3_per_formula_unit": 5.21, "static_permittivity_tensor": [[5.7, 0, 0], [0, 5.7, 0], [0, 0, 5.53]], "electronic_permittivity_tensor": [[1.97, 0, 0], [0, 1.97, 0], [0, 0, 1.95]], "born_charges_e": [{"site": "Li", "mean": 1.08, "tensor": [[1.09, 0, 0], [0, 1.1, -0.01], [0, -0.03, 1.04]]}, {"site": "Mg", "mean": 2.06, "tensor": [[2.06, 0, 0], [0, 2.07, -0.01], [0, -0.05, 2.06]]}, {"site": "Al1", "mean": 2.77, "tensor": [[2.85, 0, 0], [0, 2.85, 0], [0, 0, 2.63]]}, {"site": "Al2", "mean": 2.82, "tensor": [[2.83, 0.01, 0], [-0.01, 2.83, 0], [0, 0, 2.79]]}, {"site": "F1", "mean": -0.98, "tensor": [[-0.99, 0.12, 0.19], [0.13, -1.01, 0.01], [0.19, 0.01, -0.94]]}, {"site": "F2", "mean": -0.99, "tensor": [[-1.08, -0.08, 0.24], [-0.07, -0.91, 0.01], [0.24, 0.01, -0.99]]}, {"site": "F3", "mean": -1.0, "tensor": [[-1.09, 0.05, -0.25], [0.06, -0.91, -0.01], [-0.25, -0.02, -0.99]]}], "infrared_active_frequencies_cm-1": [126, 151, 161, 170, 171, 175, 195, 204, 230, 254, 262, 278, 287, 301, 304, 310, 318, 324, 336, 352, 352, 358, 360, 368, 371, 381, 415, 424, 425, 440, 444, 466, 496, 503, 565, 591, 596, 611, 658, 679], "permittivity_that_each_adds": [0.0, 0.0, 0.07, 0.0, 0.0, 0.02, 0.11, 0.32, 0.03, 0.0, 0.23, 0.11, 0.01, 0.01, 0.18, 0.1, 0.3, 0.01, 0.36, 0.66, 0.11, 0.02, 0.05, 0.01, 0.06, 0.02, 0.01, 0.0, 0.06, 0.01, 0.06, 0.14, 0.0, 0.03, 0.18, 0.34, 0.05, 0.03, 0.0, 0.0], "other_optical_frequencies_cm-1": [128, 188, 253, 305, 324, 365, 371, 392, 464, 562, 575, 604], "highest_polar_longitudinal_frequency_cm-1": 724}, "structure": {"cell": {"a": 8.298, "c": 4.508}, "sites": [["Li", "3e", 0.298, 0, 0], ["Mg", "3f", 0.6404, 0, 0.5], ["Al", "1b", 0, 0, 0.5], ["Al", "2d", "1/3", "2/3", 0.0048], ["F", "6g", 0.0959, 0.8862, 0.2801], ["F", "6g", 0.1268, 0.5516, 0.2332], ["F", "6g", 0.2189, 0.7595, 0.7784]], "relaxed_in": "r²SCAN", "starting_structure": "a calculated one from the Materials Project"}, "ground_state": {"method": "r²SCAN", "program": "dft", "energy_above_hull_meV_per_atom": 0, "magnetic_order": "none"}, "notes_on_the_results": {"notes": ["Of the 3.68 that the ions add to the mean permittivity, 0.66 comes from the vibration at 352 cm⁻¹ (kinetic energy 49% F and 39% Li), 0.36 from that at 336 cm⁻¹ (71% F and 19% Mg) and 0.34 from that at 591 cm⁻¹ (51% Al and 47% F). The lowest vibration that adds 0.1 or more is at 195 cm⁻¹ (95% F), and adds 0.11. The polar vibrations' mean frequency, weighted by what each adds and taken over inverse squares, is 314 cm⁻¹. That leaves out those under 175 cm⁻¹, which together add only 0.08.", "The lowest optical vibration's kinetic energy is 79% F and 19% Al, and the highest one's 56% Al and 35% F."]}, "run_times": {"this_property": ["r²SCAN DFPT Γ-point phonons, permittivity and Born charges with their ground state (27 atoms, 36 k-points, further k-points of its own for the field's response): 61 s on 16 vCPUs (AMD EPYC)."]}}